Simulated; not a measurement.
{"film": "amorphous As₂Se₃", "gas": "HF", "method": "Plane-wave PAW DFT in VASP 6.6.1, at Γ, in fixed periodic cells with one neutral molecule or atom of the gas. The learned potential PET-MAD-S 1.6, with D3, proposed the sites and paths, and chose the optimiser's steps. Any structure here was then relaxed on r²SCAN+rVV10's own forces, with a cutoff of 400 eV and VASP's standard PAW datasets for most non-metals. Those settings also gave the vibrations, and leave multiple bonds such as N₂'s about 1% too long. Energies are single points at those structures, with more accurate datasets and a cutoff of 600 eV, in r²SCAN+rVV10, rev-vdW-DF2, PBE0-D3(BJ) and r²SCAN. The last lacks long-range dispersion, and any of them may prefer another site or path than the first's. Spin is assumed to be absent. Energies have no zero-point or thermal term, unless they say so.", "cells": "The film is modelled by 6 periodic cells, with no surface, which were chosen from 10 for a low energy and a wide gap. First a learned NEP potential quenched them from the melt at a median of about 0.5 K/ps under 0.3 GPa, and the learned PET-MAD-S 1.6 annealed those. r²SCAN, in an earlier build of our DFT code, then aged each by keeping whichever of over 100 local disturbances lowered it, and r²SCAN+rVV10 relaxed it to zero stress. This case tried 5 of them, with their atoms relaxed again in VASP.", "check_against_measurements": "This case has no verdict of its own. r²SCAN+rVV10's medians, with zero-point energy, were compared with measurements by marks that were set beforehand. For He, Ne, H₂, O₂, Ar and N₂ in plain, melt-quenched amorphous SiO₂ they're 0.07 eV from silica glass's heats of solution on average, and five bind too strongly. That passes the mark of 0.1 eV, but is 64% of their mean size, so it shows little more than that they're small. SiO₂ of ordinary density that was built by bond switching does the same.", "known_errors": "These are in r²SCAN+rVV10, with percentages of the values' mean size. A case's cells scatter by 0.12 eV (33%) on average, as a standard deviation, so a median of five is itself rough. In cells of 22 films, nearly all of light elements, eight k-points, relaxing at the final settings, or single points in a second code (our DFT code) each moved the value by at most 0.006 eV (under 2%) on average, as did eight copies of the cell with one molecule, in the learned potential. A harder search from another seed found a site more than 0.05 eV lower in 1 of 30 cells, by 0.38 eV (57% of that one).", "film_alone": {"atoms_in_a_cell": {"As": 42, "Se": 63}, "density_g_per_cm3": 4.41, "median_gap_at_Γ_eV": {"r²SCAN+rVV10": 1.4, "rev-vdW-DF2": 1.16, "PBE0-D3(BJ)": 2.58, "r²SCAN": 1.42}}, "definitions": "A cell's energy of solution is that of moving one molecule or atom from the vacuum to the lowest site found in that cell, and is negative where it binds. The gas has to stay whole, with no new covalent bond, though it may bind to a metal's ion, and H₂O, NH₃, HF and H₂ to any cation. The potential relaxed it from dozens of starts in each cell, and r²SCAN+rVV10 from the lowest few of those. A real film also has rare sites that cells so small lack, which could hold the first of a gas more tightly. The gas's vibrations are harmonic, with the film held. One whose force constant is negative or under 0.05 eV/Å² is listed as soft, and is raised to that wherever it's used. The film's strain energy is that of its atoms as they stand, with the gas taken away, minus the relaxed film's. Two of the film's atoms count as bonded up to 0.33 Å beyond their covalent radii's sum, but not a metal to a metal, Si or Ge, nor two cations that only share an edge. A bond is listed as broken or made only if their distance also changes by more than 0.5 Å.", "cells_with_a_value": 5, "free_gas_in_r²SCAN+rVV10": {"bonds_Å": [0.929], "wavenumbers_per_cm": [4100]}, "median_energy_of_solution_eV": {"r²SCAN+rVV10": -0.53, "rev-vdW-DF2": -0.49, "PBE0-D3(BJ)": -0.45, "r²SCAN": -0.39}, "methods_with_dispersion_agree": {"on_the_sign": true, "spread_eV": 0.08, "as_a_percent_of_r²SCAN+rVV10's": 15}, "r²SCAN+rVV10's_median_with_the_gas's_zero-point_energy_eV": -0.49, "by_cell": {"cell 1": {"energy_above_the_free_gas_eV": {"r²SCAN+rVV10": -0.53, "rev-vdW-DF2": -0.49, "PBE0-D3(BJ)": -0.47, "r²SCAN": -0.39}, "r²SCAN+rVV10": {"zero-point_energy_above_the_free_gas's_eV": 0.04, "gas's_wavenumbers_per_cm": [50, 80, 170, 560, 590, 3350], "gas's_bonds_Å": [0.96], "nearest_contacts_Å": "H···Se 2.23, F···As 3.02, H···As 3.27, F···As 3.32, H···As 3.47, F···Se 3.51", "gas's_Bader_charge": -0.1, "from_its_centre_to_the_untouched_film's_nearest_atom_Å": 2.92, "film's_largest_move_Å": "Se 0.22", "film's_strain_energy_eV": 0.03, "film's_bonds_changed": "none", "gas's_atoms_from_its_centre_Å": "F 0.04 -0.02 -0.01; H -0.82 0.31 0.25", "film's_atoms_within_4_Å_of_that_centre": "As 1.31 -1.15 -2.51; Se -2.74 1.09 1.07; As 1.94 -1.88 1.97; As 0.14 3.41 -0.16; Se -0.60 -3.39 -0.76; Se 1.89 1.13 -2.90; As -0.44 -2.53 2.63; Se -0.88 -1.28 -3.61; Se -2.21 2.00 -2.66"}}, "cell 2": {"energy_above_the_free_gas_eV": {"r²SCAN+rVV10": -0.5, "rev-vdW-DF2": -0.45, "PBE0-D3(BJ)": -0.45, "r²SCAN": -0.36}, "r²SCAN+rVV10": {"zero-point_energy_above_the_free_gas's_eV": 0.05, "gas's_wavenumbers_per_cm": [70, 110, 180, 620, 660, 3240], "gas's_bonds_Å": [0.965], "nearest_contacts_Å": "H···Se 2.17, F···As 2.96, F···Se 3.15, H···Se 3.18, H···As 3.34, F···Se 3.37", "gas's_Bader_charge": -0.1, "from_its_centre_to_the_untouched_film's_nearest_atom_Å": 2.72, "film's_largest_move_Å": "Se 0.42", "film's_strain_energy_eV": 0.05, "film's_bonds_changed": "none", "gas's_atoms_from_its_centre_Å": "F 0.00 0.05 0.00; H 0.09 -0.91 -0.05", "film's_atoms_within_4_Å_of_that_centre": "As -1.27 0.73 2.59; Se 0.19 -3.05 0.32; Se 0.53 0.98 -2.95; Se -2.55 -1.11 1.70; Se 2.25 0.10 2.50; Se -2.19 2.42 1.16; As -2.72 1.06 -2.32; As 2.41 -2.85 1.37"}}, "cell 3": {"energy_above_the_free_gas_eV": {"r²SCAN+rVV10": -0.52, "rev-vdW-DF2": -0.44, "PBE0-D3(BJ)": -0.45, "r²SCAN": -0.38}, "r²SCAN+rVV10": {"zero-point_energy_above_the_free_gas's_eV": 0.04, "gas's_wavenumbers_per_cm": [90, 100, 220, 600, 650, 3160], "gas's_bonds_Å": [0.969], "nearest_contacts_Å": "H···Se 2.12, F···As 2.90, F···Se 3.01, H···Se 3.31, H···Se 3.32, H···Se 3.34", "gas's_Bader_charge": -0.11, "from_its_centre_to_the_untouched_film's_nearest_atom_Å": 2.83, "film's_largest_move_Å": "Se 0.23", "film's_strain_energy_eV": 0.05, "film's_bonds_changed": "none", "gas's_atoms_from_its_centre_Å": "F -0.01 0.00 -0.05; H 0.20 0.03 0.90", "film's_atoms_within_4_Å_of_that_centre": "As -1.05 -2.10 -1.76; Se 0.58 0.39 2.96; Se 0.72 0.97 -2.80; Se -2.85 -1.21 1.26; Se -2.21 2.35 0.98; Se -0.45 -3.37 0.19; As -0.32 3.03 -1.64; Se 2.91 -1.86 0.58; Se -3.23 -1.11 -1.03"}}, "cell 4": {"energy_above_the_free_gas_eV": {"r²SCAN+rVV10": -0.54, "rev-vdW-DF2": -0.51, "PBE0-D3(BJ)": -0.45, "r²SCAN": -0.41}, "r²SCAN+rVV10": {"zero-point_energy_above_the_free_gas's_eV": 0.05, "gas's_wavenumbers_per_cm": [40, 90, 160, 600, 630, 3310], "gas's_bonds_Å": [0.962], "nearest_contacts_Å": "H···Se 2.23, F···As 3.01, H···As 3.21, H···As 3.31, H···As 3.39, F···Se 3.40", "gas's_Bader_charge": -0.1, "from_its_centre_to_the_untouched_film's_nearest_atom_Å": 3.04, "film's_largest_move_Å": "Se 0.15", "film's_strain_energy_eV": 0.03, "film's_bonds_changed": "none", "gas's_atoms_from_its_centre_Å": "F -0.02 -0.03 -0.03; H 0.35 0.53 0.66", "film's_atoms_within_4_Å_of_that_centre": "As -0.51 -2.88 0.79; Se 1.44 1.85 2.07; Se 1.84 -2.88 0.11; As -0.31 3.14 -1.40; As 0.61 -1.65 -3.09; Se -1.72 -2.94 -1.35; As 3.27 1.81 0.29; As 2.52 -0.04 3.09"}}, "cell 5": {"energy_above_the_free_gas_eV": {"r²SCAN+rVV10": -0.56, "rev-vdW-DF2": -0.52, "PBE0-D3(BJ)": -0.49, "r²SCAN": -0.43}, "r²SCAN+rVV10": {"zero-point_energy_above_the_free_gas's_eV": 0.05, "gas's_wavenumbers_per_cm": [60, 80, 180, 590, 620, 3290], "gas's_bonds_Å": [0.963], "nearest_contacts_Å": "H···Se 2.20, F···As 2.95, F···As 3.19, H···As 3.20, H···Se 3.32, F···As 3.39", "gas's_Bader_charge": -0.1, "from_its_centre_to_the_untouched_film's_nearest_atom_Å": 2.96, "film's_largest_move_Å": "Se 0.28", "film's_strain_energy_eV": 0.04, "film's_bonds_changed": "none", "gas's_atoms_from_its_centre_Å": "F 0.01 0.05 -0.01; H -0.27 -0.85 0.20", "film's_atoms_within_4_Å_of_that_centre": "As -1.11 2.67 0.73; Se -0.41 -2.98 0.72; As -1.01 1.06 -2.85; As 2.48 1.85 1.46; Se 1.12 3.31 0.07; Se -2.99 -1.09 -1.69; Se -2.25 2.53 -1.39; As 1.09 -3.37 -1.23"}}}, "run_times": ["r²SCAN+rVV10 relaxation and vibrations of the free gas, in VASP (2 atoms): 341 s on 16 vCPUs (Intel Xeon).", "single points in r²SCAN+rVV10, then rev-vdW-DF2, then r²SCAN, then PBE0-D3(BJ), in VASP, 16 runs (2 to 107 atoms): 238 to 10,330 s each on 16 vCPUs (AMD EPYC, Intel Xeon).", "r²SCAN+rVV10 relaxation of the film alone, in VASP, 11 runs (105 atoms): 511 to 1,523 s each on 16 vCPUs (AMD EPYC, Intel Xeon).", "the search for sites and paths with the learned potential PET-MAD-S 1.6, 5 runs (107 atoms): 5,753 to 10,340 s each on 16 vCPUs (AMD EPYC, Intel Xeon).", "r²SCAN+rVV10 relaxation of the gas at a site, in VASP, 20 runs (107 atoms): 479 to 2,555 s each on 16 vCPUs (AMD EPYC, Intel Xeon).", "r²SCAN+rVV10 search for the saddle at a top, in VASP, 80 runs (107 atoms): 766 to 8,132 s each on 16 vCPUs (AMD EPYC, Intel Xeon).", "r²SCAN+rVV10 relaxations from both sides of the highest top, in VASP, 5 runs (107 atoms): 1,485 to 3,534 s each on 16 vCPUs (AMD EPYC, Intel Xeon).", "single points in r²SCAN+rVV10, in VASP, 10 runs (105 atoms): 635 to 1,830 s each on 16 vCPUs (AMD EPYC, Intel Xeon).", "r²SCAN+rVV10 vibrations of the gas in the held film, in VASP, 10 runs (107 atoms): 890 to 3,489 s each on 16 vCPUs (AMD EPYC, Intel Xeon)."]}